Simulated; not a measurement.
{"material": "amorphous Zn₇₅Hf₂₅ oxide", "nominal_atomic_percent": {"Hf": 11.11, "O": 55.56, "Zn": 33.33}, "how_its_cells_were_made": "The learned potential PET-MAD-S 1.6 cooled 6 melts of about 99 atoms (starting temperature 3400 to 4300 K) at 75 to 95 K/ps, with its pressure corrected to DFT's, to 45% of their starting temperature, and then to 300 K in a few ps. VASP, in r²SCAN+rVV10 without spin, then relaxed each glass's atoms and volume at 0 K. Springs kept the hot anions from pairing. So fast a quench leaves more disorder than a real glass has, and the composition may really crystallise or unmix.", "cell": "Number 4 of 6. One cell's values scatter about the glass's.", "atoms_in_the_cell": {"Hf": 11, "O": 55, "Zn": 33}, "structure": {"method": "A learned potential's quench, last relaxed in r²SCAN+rVV10 by our DFT code.", "cubic_cell_side_angstrom": 10.64, "positions_angstrom": {"Hf": [[1.1, 7.81, 1.6], [1.03, 1.32, 9.49], [0.75, 8.8, 7.53], [0.68, 5.79, 9.67], [6.66, 0.29, 0.54], [3.28, 6.3, 7.25], [9.45, 7.94, 3.9], [4.11, 8.82, 2.05], [10.07, 5.94, 6.45], [9.57, 2.83, 7.46], [1.45, 1.4, 2.71]], "O": [[4.74, 2.4, 4.59], [1.47, 6.36, 6.03], [0.57, 0.99, 0.88], [7.44, 3.69, 10.43], [5.46, 7.58, 3.31], [4.68, 10.37, 10.23], [5.92, 9.88, 2.06], [7.68, 1.95, 4.5], [6.99, 9.42, 6.61], [8.25, 9.65, 0.11], [7.76, 3.62, 7.51], [9.66, 1.87, 9.35], [10.46, 9.14, 2.45], [2.43, 5.07, 8.77], [3.16, 4.36, 6.15], [10.38, 1.18, 3.74], [0.33, 6.58, 3.15], [4.89, 2.71, 8.2], [1.52, 9.74, 5.9], [6.52, 4.75, 2.72], [2.65, 7.92, 8.24], [1.79, 3.29, 2.52], [8.27, 7.22, 2.38], [4.11, 10.5, 7.15], [10.2, 3.9, 5.74], [0.17, 6.99, 8.15], [6.89, 0.9, 9.19], [9.46, 1.1, 6.46], [3.2, 0.37, 2.27], [2.17, 1.66, 4.73], [1.05, 2.06, 7.57], [1.45, 10.15, 8.97], [4.61, 10.01, 4.42], [9.6, 9.46, 8.14], [5.5, 1.84, 1.41], [8.78, 6.16, 4.81], [4.64, 7.23, 0.89], [5.12, 5.97, 8.05], [1.75, 5.88, 0.9], [4.13, 7.5, 5.81], [10.49, 7.48, 0.07], [8.27, 1.26, 1.4], [9.98, 8.05, 5.91], [5.93, 4.8, 5.5], [2.6, 8.08, 3.21], [8.33, 6.34, 7.73], [2.67, 2.22, 10.1], [9.47, 3.82, 2.53], [9.99, 4.67, 10.64], [3.46, 5.3, 3.46], [8.21, 9.65, 4.11], [10.57, 4.54, 8.07], [7.17, 6.6, 10.54], [4.63, 4.61, 0.2], [2.55, 8.84, 0.71]], "Zn": [[4.99, 6.12, 4.44], [3.78, 1.22, 0.6], [9.05, 2.98, 0.68], [0.49, 4.7, 1.98], [0.62, 0.83, 5.71], [5.04, 0.71, 8.49], [9.76, 10.4, 1.11], [8.34, 8.25, 7.29], [8.52, 0.74, 3.22], [6.42, 6.67, 1.82], [4.91, 1.01, 3.2], [8.29, 5.3, 9.64], [3.16, 9.25, 9.54], [8.61, 7.77, 0.43], [1.99, 6.31, 4.19], [1.65, 3.8, 7.13], [3.57, 5.51, 1.53], [9.52, 2.93, 4.26], [6.7, 2.86, 8.91], [3.03, 3.52, 4.22], [5.33, 6.3, 9.92], [4.85, 3.43, 6.43], [6.41, 9.11, 3.92], [3.7, 3.73, 9.42], [2.92, 8.91, 4.95], [7.91, 0.26, 5.78], [8.66, 0.14, 8.98], [6.07, 3.71, 1.16], [5.15, 9.06, 6.4], [8.38, 5.31, 3.11], [6.47, 3.41, 4.19], [6.81, 5.41, 7.06], [3.65, 0.86, 5.62]]}}, "density": {"method": "The volume that VASP's r²SCAN+rVV10 gave after the learned potential's quench.", "known_error": "It was 4% from the measured density (root mean square) in 45 oxide glasses and dense films.", "g_per_cm3": 6.89}, "thermal_conductivity": {"method": "Calculated by the harmonic theory of Allen and Feldman, in r²SCAN+rVV10 without spin, by our plane-wave PAW DFT code. That relaxed the cell's atoms again at its volume, to 0.003 eV/Å, and found its force constants by perturbation theory, at 500 eV and Γ. They were interpolated to 4×4×4 wavevectors, with the long-ranged forces of the Born charges. A mode's diffusivity sums its couplings to the others by the heat flux, and we gave that sum's delta function a Gaussian's standard deviation of 0.93 meV, which is four spacings of the lower half of the modes. The modes have Bose–Einstein statistics, and the structure is frozen at every temperature. Anharmonicity, the long free paths of sound waves, any electrons' heat and a film's interfaces are left out.", "known_error": "It usually reads low, and it failed its check on films. For about 55 bulk oxide glasses at room temperature, it gave a median 0.8 of the measured value, and 0.65 to 1.1 for eight in ten. About a quarter of those were measured as diffusivities, which we multiplied by our own heat capacities. For 19 oxide and nitride films the median was 0.8 too, but that range was 0.5 to 1.6, and it predicted the changes between one laboratory's films no better than assuming none. In–Zn and In–Ga–Zn oxides read 0.45 to 0.75, and no oxide of Hf or Zr could be checked. Other temperatures are nearly unchecked, and the cold values can be much lower still, as Si₃N₄'s was at 100 K.", "at_300_k_w_per_m_k": 0.788, "along_x_y_and_z_at_300_k_w_per_m_k": [0.804, 0.758, 0.803], "by_temperature_w_per_m_k": {"100 K": 0.456, "150 K": 0.589, "200 K": 0.681, "250 K": 0.744, "300 K": 0.788, "400 K": 0.842, "500 K": 0.871, "600 K": 0.888}}, "dielectric_response": {"method": "Perturbation theory in r²SCAN+rVV10 by our DFT code, on a shifted 2×2×2 mesh, with the ions' part from the harmonic modes at Γ. One soft mode can dominate that part in a cell.", "known_error": "These weren't themselves checked against measurements. In 356 oxide cells both constants were a median 2% above those of a method in VASP, whose static constant erred by about 25% against measured oxides. That one was 1.6 to 1.8 times too high for five of nine films with much La or Zr, and only 0.4 to 0.6 of the four highest measured constants, those of Nb₂O₅, SrTa₂O₆, LaLuO₃ and a bismuth borate.", "electronic_dielectric_constant": 4.16, "static_dielectric_constant": 16.3, "mean_born_charges_e": {"Hf": 4.79, "O": -2.24, "Zn": 2.13}}, "run_times": ["r²SCAN+rVV10 relaxation, perturbation theory with a field and Allen–Feldman sums in our DFT code (99 atoms): 674 s on 16 vCPUs (AMD EPYC)."]}